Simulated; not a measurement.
{"formula": "Sr2SiTe2Se2", "space_group": "P2_1/m", "property": "orbital make-up of the electronic states", "method": {"name": "r²SCAN+rVV10, with Löwdin's projections of the states", "program": "our DFT code", "known_error": "In our tests on 61 crystals, our DFT code and VASP agreed within 0.05 eV on a centre and 1 point on a share nine times in ten, but another choice of orbitals often changes a share by 10 to 60% of itself, and typically moves a centre by 0.1 eV, or by 0.3 for an early metal's d and 0.7 for a metal's p."}, "notes": ["Our DFT code projects the states on free atoms' orbitals, made orthogonal by Löwdin's method, and our own script averages over energy, so counts and shares are approximate.", "A shell's centre is the mean energy of the middle 80% of its filled states, over all its element's atoms, and its marks are the means around their 10% and 90% points. Its count includes its share of the bonds, so a formally empty shell has one too.", "Energies are from the valence-band top, and states are counted down to −17 eV. A shell may have gaps between its marks, so its centre is a mean and needn't be a level. Weight in a distant band can pull a mark far out, and the centre too.", "The shares of the highest filled and the lowest empty state are means over any states that are degenerate with them. Those within 0.3 eV can differ, since a flatter band nearby can outweigh that state.", "The rest of the states lies in shells that aren't named, such as most elements' outer s, or in no orbital, as between the atoms. Most metals' empty p shells aren't projected on, so their neighbours' counts and shares take in part of that weight.", "The empty d shell of Sr is projected on for the shares, and not for the counts.", "The d shell of Sr is wide enough to take in part of the neighbours' states, so its weight in the filled states can be too high.", "These states are calculated without spin–orbit coupling, which would split Se 4p and Te 5p.", "The remaining notes are on the crystal's structure and ground state.", "The gap in r²SCAN+rVV10 is typically 20 to 30% too narrow, by our tests."], "values": {"filled_shells": {"Si 3p": {"electrons_per_atom": 2.4, "centre_eV": null, "lower_mark_eV": null, "upper_mark_eV": -3.0}, "Te 5s": {"electrons_per_atom": 1.8, "centre_eV": -10.63, "lower_mark_eV": -11.3, "upper_mark_eV": -6.7}, "Te 5p": {"electrons_per_atom": 4.9, "centre_eV": -1.94, "lower_mark_eV": -4.5, "upper_mark_eV": -0.7}, "Se 4p": {"electrons_per_atom": 4.9, "centre_eV": -2.77, "lower_mark_eV": -5.0, "upper_mark_eV": -1.2}}, "shares_within_0.3_eV_of_the_valence_band_top_percent": {"Te 5p": 83, "Se 4p": 11, "Sr 4d": 3, "the rest": 2}, "shares_within_0.3_eV_of_the_conduction_band_bottom_percent": {"Te 5p": 25, "Sr 4d": 19, "Si 3p": 9, "Se 4p": 7, "Te 5s": 3, "the rest": 37}, "shares_of_the_highest_filled_state_percent": {"Te 5p": 86, "Se 4p": 12, "Sr 4d": 1, "the rest": 1}, "shares_of_the_lowest_empty_state_percent": {"Te 5p": 24, "Sr 4d": 23, "Si 3p": 9, "Se 4p": 7, "Te 5s": 2, "the rest": 35}}, "structure": {"cell": {"a": 7.269, "b": 7.02, "c": 8.689, "beta": 107.37}, "sites": [["Sr", "2e", 0.2194, 0.25, 0.0527], ["Sr", "2e", 0.2267, 0.25, 0.5581], ["Si", "2e", 0.7797, 0.25, 0.6942], ["Te", "2e", 0.6016, 0.25, 0.9002], ["Te", "2e", 0.6013, 0.25, 0.4008], ["Se", "4f", 0.0119, 0.4998, 0.2525]], "relaxed_in": "r²SCAN+rVV10", "starting_structure": "a calculated one, made by putting other elements into a structure from the Materials Project or the Crystallography Open Database and relaxing it with the learned potential PET-OMat"}, "ground_state": {"method": "r²SCAN+rVV10", "program": "our DFT code", "energy_above_hull_meV_per_atom": 0, "magnetic_order": "none"}, "notes_on_the_results": {"notes": ["Part of Si 3p lies far down, among the s bands, which pull its lower mark down to −12.3 eV, and can pull its centre too, which comes out at −5.82 eV, so neither is given as a value."]}, "run_times": {"this_property": ["Our DFT code, r²SCAN+rVV10 single point with density of states, 2 runs (14 atoms, 48 k-points, 448-point k-mesh for the density of states): 47 to 50 s each on 16 vCPUs (AMD EPYC).", "Of these, the runs added for the analysis of the shells (methods run: r²SCAN+rVV10) used 13 vCPU-minutes.", "Of these, the runs added for the analysis of the band edges (methods run: r²SCAN+rVV10) used 13 vCPU-minutes.", "A calculation may also rest on runs that weren't added for it."]}}